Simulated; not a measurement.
{"step": "N(CH3)2* → CH3NCH2* + H*", "face": "Al₃Ta(110)", "about": "Part of a network of reactions for the thermal atomic layer deposition of Al3Ta on itself. The slab was cut from the crystal at rev-vdW-DF2's lattice (a = 3.846, c = 8.550 Å), and is 8.1 Å thick, with its lowest 57% of atoms held and Al outermost. In rev-vdW-DF2 it had the lowest surface energy of 23 endings of 9 low-index faces that aren't polar, each in its smallest cell, at chemical potentials midway between those of the film's equilibria with its two neighbouring solids. In rev-vdW-DF2's tests of this slab with Cl, CO and an adatom, a finer k-mesh than the energies' moved an energy of adsorption by up to 0.01 eV (0.7%), a wider cell (where the site was the same) by 0.01 eV (0.6%), and more held layers by 0.04 eV (2.3%), where the percentages are of those energies' mean size.", "method": "Plane-wave PAW DFT in our DFT code. rev-vdW-DF2 made the structures and vibrations, from starts that learned potentials proposed, and r²SCAN+rVV10, optB88-vdW and RPBE are single points on those structures. optB88-vdW is close kin to rev-vdW-DF2, so their agreement shows little, and RPBE has no dispersion, so it binds large fragments too weakly. A star marks what is adsorbed. Each fragment is alone in its cell on a clean face, where a film that grows is crowded and rough. Energies are electronic, with no zero-point energy unless they say so. The slab is Al66Ta18, with its lowest 48 atoms held, in a cell of 1.40 nm² by 25 Å, with a dipole correction. Its k-mesh is 2×2 shifted for structures and 3×3 for energies, which are extrapolated from a Gaussian smearing of 0.2 eV. Each energy had a search for lower electronic states. rev-vdW-DF2's also tested for a magnet, and the other methods have spin only where it found one. Wavenumbers are with the slab held still, so by the reduced mass the stretch of a bond to one of its atoms is too low, by up to about half where that atom is much the lighter. Reactants and products are each at their lowest found, and apart, from runs that aren't among those timed here. Atoms count as bonded within 1.22 times the sum of their covalent radii plus 0.1 Å, and hollows of different stacking aren't told apart.", "search": "The learned potential PET-MAD began 18 scans and 40 guesses with the bonds half made, and refined the lowest, which it also tried at 24 other places. Another learned potential climbed from 32 copies of the lowest tops. DFT tried 3 of the lowest paths, and a lower one may exist. Moves between sites and conformers are taken to be faster than the step. One calculator jumped between all these structures, which is the likely cause of any warning on its trajectory's energy.", "known_errors": ["Against 15 barriers of small molecules on Ru, Rh, Ir and NiAl, derived from measurements (three are those of functionals that match molecular beams, one of them RPBE), the mean absolute error was 0.41 eV (46% of the mean size) in rev-vdW-DF2, 0.50 (55%) in r²SCAN+rVV10, 0.35 (39%) in optB88-vdW and 0.16 (18%) in RPBE. On average rev-vdW-DF2 put the 7 from the gas 0.56 eV (77%) too low, the 5 splittings on the surface 0.29 eV (31%) too low and the 3 recombinations 0.28 eV (22%) too high. In rev-vdW-DF2, 29 differences between them of over 0.2 eV (0.87 on average) were 58% off, and 86% had the right sign. So rev-vdW-DF2 missed our pass mark (0.2 eV and 25%, with differences under 50% off and 85% right in sign). RPBE met it. Trends between faces are barely tested. No measured case had a halogen, a precursor or a large ligand, or was on Mo or a silicide.", "A random 162 steps were searched again on PET-MAD alone, about three times as hard and from another seed. In rev-vdW-DF2 its top was over 0.1 eV lower (about 14% of a typical barrier) in 24, and that much higher in 11. Only 10 of the lower ones were converged saddles that lead to the products, and those were at most 0.5 eV lower.", "As a test of the program alone, VASP made r²SCAN+rVV10 single points on the same structures for 1099 steps of smaller fragments without spin. Its barriers differed from our DFT code's by a mean 0.004 eV (0.6% of their mean size), and by at most 0.03."], "outcome": "The top is a saddle that was converged on DFT's forces, with a negative curvature along its mode. DFT relaxations from its two sides gave the structures before and after it. Those could stop at 0.05 eV/Å, so either may be a shelf and no true minimum.", "top_above_the_reactants_eV": {"rev-vdW-DF2": 1.4, "r²SCAN+rVV10": 1.51, "optB88-vdW": 1.36, "RPBE": 1.33, "range": "0.18 eV, 13% of their mean size (0.15 eV without RPBE)"}, "reaction_energy_eV": {"rev-vdW-DF2": 0.98, "r²SCAN+rVV10": 1.06, "optB88-vdW": 0.98, "RPBE": 1.18, "range": "0.20 eV, 19% of their mean size (0.08 eV without RPBE)", "signs": "agree"}, "rates": {"about": "By transition-state theory, at kT/h over the highest in free energy of the top and the two sides, with no tunnelling, diffusion or count of equivalent paths. Where two fragments meet, a constant is per site, and is to be multiplied by both coverages. The adsorbate's atoms vibrate harmonically on a rigid slab, with imaginary modes and those under 50 cm⁻¹ raised to that, which understates the entropy of what is loosely bound.", "°C": [200, 300, 400], "forward": {"rev-vdW-DF2_zero_point_change_to_the_top_eV": -0.16, "rev-vdW-DF2_prefactor_over_the_top_at_300_°C_per_s": "1.6e+13", "log10_rate_constant_per_s": {"rev-vdW-DF2": [-0.1, 2.3, 4.0], "r²SCAN+rVV10": [-1.3, 1.3, 3.1], "optB88-vdW": [0.3, 2.6, 4.2], "RPBE": [0.6, 2.9, 4.5], "range": [1.9, 1.6, 1.4], "range_without_RPBE": [1.6, 1.3, 1.1]}}, "backward": {"rev-vdW-DF2_zero_point_change_to_the_top_eV": 0.01, "rev-vdW-DF2_prefactor_over_the_top_at_300_°C_per_s": "4.5e+13", "log10_rate_constant_per_s": {"rev-vdW-DF2": [9.0, 9.9, 10.5], "r²SCAN+rVV10": [8.6, 9.6, 10.2], "optB88-vdW": [9.4, 10.2, 10.8], "RPBE": [11.8, 12.2, 12.5], "range": [3.2, 2.6, 2.3], "range_without_RPBE": [0.8, 0.6, 0.6]}}}, "in_rev-vdW-DF2": {"apart": {"N(CH3)2*": "N to 2 Al", "CH3NCH2*": "C to 1 Ta; N to 2 Al", "H*": "H to 2 Al"}, "along_the_path": {"before": {"eV_against_the_top_on_the_structures_mesh": -1.41, "parting_C1–H4_Å": 1.1, "bonded": "N to 2 Al"}, "top": {"eV_against_the_top_on_the_structures_mesh": 0.0, "parting_C1–H4_Å": 1.99, "bonded": "H to 1 Al; N to 1 Al"}, "after": {"eV_against_the_top_on_the_structures_mesh": -0.04, "parting_C1–H4_Å": 2.94, "bonded": "H to 1 Al; N to 1 Al"}}, "at_the_top": {"bonds_to_the_slab_Å": {"H4–Al(s)": [1.68], "N5–Al(s)": [1.99]}, "own_bonds_Å": {"C1–H2": 1.1, "C1–H3": 1.09, "C1–N5": 1.3, "N5–C6": 1.46, "C6–H7": 1.11, "C6–H8": 1.1, "C6–H9": 1.1}, "bader_charge_e": -0.89, "bader_charges_e": {"C1": 0.6, "H2": 0.05, "H3": 0.07, "H4": -0.61, "N5": -1.37, "C6": 0.32, "H7": 0.02, "H8": 0.01, "H9": 0.02}, "work_function_eV": {"clean": 4.01, "with_it": 3.66}, "largest_move_of_a_slab_atom_Å": 0.2, "wavenumbers_cm-1": "177i 70 88 124 185 227 274 455 506 616 756 938 996 1077 1097 1222 1356 1395 1423 1425 1444 1557 2900 2978 2991 3021 3098", "structure_Å": "C1 0.00 0.00 2.67; H2 0.33 -0.15 3.71; H3 0.24 0.94 2.18; H4 1.71 -0.60 1.87; N5 -0.87 -0.80 2.12; C6 -1.20 -2.04 2.82; H7 -0.47 -2.82 2.55; H8 -1.18 -1.89 3.91; H9 -2.19 -2.39 2.50; Al(s) 1.78 -0.70 0.19; Al(s) -1.04 -0.71 0.15"}}, "run_times": ["a search for a fragment's poses with the learned potential PET-MAD (93 atoms): 574 s on 16 vCPUs (AMD EPYC).", "a search for a step's saddles with the learned potential PET-MAD (93 atoms): 1,597 s on 16 vCPUs (Intel Xeon).", "rev-vdW-DF2 search for a saddle and its ends in our DFT code, with the learned potential PET-MAD choosing the steps, 2 runs (93 atoms): 213 to 651 s each on 16 vCPUs (AMD EPYC, Intel Xeon).", "rev-vdW-DF2 relaxation of a slab in our DFT code (84 atoms): 35 s on 16 vCPUs (AMD EPYC).", "rev-vdW-DF2 single point on a slab in our DFT code, with a search for lower electronic states, 3 runs (84 to 93 atoms): 18 to 341 s each on 16 vCPUs (AMD EPYC, Intel Xeon).", "r²SCAN+rVV10 single point on a slab in our DFT code, with a search for lower electronic states, 2 runs (84 to 93 atoms): 126 to 186 s each on 16 vCPUs (AMD EPYC).", "optB88-vdW single point on a slab in our DFT code, with a search for lower electronic states, 2 runs (84 to 93 atoms): 29 to 67 s each on 16 vCPUs (AMD EPYC, Intel Xeon).", "RPBE single point on a slab in our DFT code, with a search for lower electronic states, 2 runs (84 to 93 atoms): 28 to 35 s each on 16 vCPUs (AMD EPYC).", "searches for saddles and their ends with a learned potential, and not DFT (93 atoms): 25 s on one shared H100.", "rev-vdW-DF2 force constants of an adsorbate by finite differences in our DFT code, 2 runs (93 atoms): 1,081 to 1,101 s each on 16 vCPUs (Intel Xeon)."]}